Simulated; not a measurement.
{"formula": "Cd3BeTe4", "space_group": "P-43m", "property": "dielectric response", "method": {"name": "r²SCAN perturbation theory for the field, and r²SCAN+rVV10 finite displacements for the vibrations, at 0 K", "program": "dft", "known_error": "In our tests against measurements, in r²SCAN, electronic permittivities of main-group and closed-shell compounds were typically 4% too high (65 crystals), and static ones under 20 were 4% off (85, mostly measured at room temperature)."}, "notes": ["The indices and the reflectance, at normal incidence, hold well below the gap and above the vibrations, and the polarisability is by Clausius and Mossotti's relation.", "Tensors have x along a and y in the plane of a and b, and a Born tensor is that of the atom at its site's listed position, with a row for each direction of the field.", "The listed frequencies are harmonic, at Γ and transverse, with each degenerate set given once. Stability away from Γ wasn't calculated.", "The static permittivity is for a cell that keeps its shape, so it leaves out any part from a piezoelectric strain.", "The values leave out spin–orbit coupling.", "The remaining notes are on the crystal's structure and ground state.", "The gap in r²SCAN+rVV10 is typically 20 to 30% too narrow, by our tests.", "With spin–orbit coupling a gap in r²SCAN+rVV10 is usually too narrow, so it needn't be nearer the real one than the gap without."], "values": {"static_permittivity": 10.2, "electronic_permittivity": 7.42, "ionic_permittivity": 2.83, "refractive_index": 2.72, "principal_refractive_indices": [2.724, 2.724, 2.724], "birefringence": 0.0, "reflectance_below_the_gap": 0.214, "electronic_polarisability_Å3_per_formula_unit": 40.6, "static_permittivity_tensor": [[10.2, 0, 0], [0, 10.2, 0], [0, 0, 10.2]], "electronic_permittivity_tensor": [[7.42, 0, 0], [0, 7.42, 0], [0, 0, 7.42]], "born_charges_e": [{"site": "Cd", "mean": 2.19, "tensor": [[1.8, 0, 0], [0, 2.39, 0], [0, 0, 2.39]]}, {"site": "Be", "mean": 1.65}, {"site": "Te", "mean": -2.06, "tensor": [[-2.06, -0.12, -0.12], [-0.12, -2.06, -0.12], [-0.12, -0.12, -2.06]]}], "infrared_active_frequencies_cm-1": [55, 141, 143, 394], "permittivity_that_each_adds": [0.29, 0.0, 2.1, 0.44], "other_optical_frequencies_cm-1": [36, 134, 138, 157], "highest_polar_longitudinal_frequency_cm-1": 406}, "structure": {"cell": {"a": 6.294}, "sites": [["Cd", "3c", 0, 0.5, 0.5], ["Be", "1a", 0, 0, 0], ["Te", "4e", 0.2278, 0.2278, 0.2278]], "relaxed_in": "r²SCAN+rVV10", "starting_structure": "a calculated one, made by putting other elements into a structure from the Materials Project or the Crystallography Open Database and relaxing it with the learned potential PET-OMat"}, "ground_state": {"method": "r²SCAN+rVV10", "program": "dft", "energy_above_hull_meV_per_atom": 30, "magnetic_order": "none"}, "notes_on_the_results": {"notes": ["Of the 2.83 that the ions add to the mean permittivity, 2.10 comes from the vibration at 143 cm⁻¹ (kinetic energy 63% Cd and 36% Te), 0.44 from that at 394 cm⁻¹ (96% Be) and 0.29 from that at 55 cm⁻¹ (49% Cd and 49% Te). The polar vibrations' mean frequency, weighted by what each adds and taken over inverse squares, is 118 cm⁻¹.", "The lowest optical vibration's kinetic energy is 58% Cd and 42% Te, and the highest one's 96% Be."]}, "run_times": {"this_property": ["r²SCAN+rVV10 finite-difference Γ-point phonons with their ground state (8 atoms, 54 k-points): 16 s on 16 vCPUs (AMD EPYC 9R45).", "r²SCAN DFPT permittivity and Born charges with their ground state (8 atoms, 54 k-points, further k-points of its own for the field's response): 75 s on 4 vCPUs (Intel Xeon 6975P-C).", "Together these used 9.3 vCPU-minutes."]}}